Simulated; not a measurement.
{"material": "amorphous Ga₂O₃", "defect": "La in place of Ga", "method": "These results are calculated by density functional theory, in the hybrid HSE06 unless a key names another functional. The film is modelled by 6 periodic cells, with no surface, which were chosen from 8 for a low energy and a wide gap. First the learned potential PET-MAD-S 1.6 quenched them from the melt at about 50 K/ps, with springs to keep hot anions from pairing. r²SCAN then aged each by keeping whichever of over 100 local disturbances lowered it, and r²SCAN+rVV10 relaxed it to zero stress. Plain r²SCAN then relaxed its atoms once more. Each site is a random Ga atom of a cell. The film only relaxes about the defect, and isn't melted or annealed with it, so an impurity that was there during growth may be bonded otherwise. Our plane-wave PAW DFT code relaxed each charge at fixed volume and spin, first in r²SCAN (500 eV) from distorted starts and from the neighbouring charges' structures, and then in HSE06 (450 eV) from the best of those, at the k-point (¼, ¼, ¼), with Γ too for the band edges. Spin–orbit coupling and zero-point motion are left out. Charged cells have Kumagai and Oba's correction, and vertical levels that of Gake et al., both in our own code, with the film's dielectric constants from perturbation theory in r²SCAN, at Γ in one to three of its cells.", "known_error": "In our tests, mostly on vacancies, H and main-group guests in oxides and nitrides, a site's thermodynamic level in HSE06 moved by 0.05 eV in VASP at the same structures (root mean square), by 0.2 in a cell four times as large, and by 0.2 with 60% more starts, which moved a mean of six sites by 0.1. Most hardly moved, and a few by 1 eV or more. Those starts moved HSE06's vertical levels by 0.4 eV, and formation energies in both HSE06 and r²SCAN by 0.2, apart from two sites in Si₃N₄. Where we compared them, HSE06's gaps of such cells lay from about 1.5 eV under measured ones (SiO₂ and AlN) to about 1 over (Nb₂O₅), so whether a level near an edge is in a real film's gap isn't settled.", "check_against_measurements": "In HSE06, eleven vertical levels in amorphous oxides were 0.9 eV from measured absorption, photoemission and detrapping energies (root mean square), which misses our bar of 0.6, though an absorption also has the attraction that these leave out. The error in a change was 1.2 eV, against 2.1 for predicting none. HSE06's thermodynamic levels in two silicate glasses failed against redox potentials in melts: under 80% of pairs were in order, and changes were worse than predicting none. A melt compensates each charge and these cells don't, and the errors follow the defect's charge, by about 1 eV for each unit.", "definitions": "A level is the Fermi level at which two relaxed charges are equal in energy, whatever barrier lies between them. A vertical level keeps the atoms of its first charge, and has no attraction between electron and hole. Each method's edges are its own highest filled and lowest empty levels of the same cell with nothing added. They can be tail states, and they and the film's own traps can lie on the miscoordinated atoms that a fast quench leaves. U is the level at which a charge gains an electron less that at which it loses one. It is given only at sites where every carrier is on or beside the defect, and the spin on the La changes in both steps with no bond between anions made or broken, so its mean needn't be the difference of the mean levels. A carrier counts as spread if under about half of it lies in a sphere of 15 atoms' volume. So small a cell can't hold a shallow, hydrogen-like state. A state with no unpaired electron is spin-restricted. Each method has its own state of each charge, which is the lowest that it found, except that one with a spread carrier has to be 0.7 eV lower to count, and one with a carrier trapped elsewhere 0.5 eV. Charges that weren't tried can be lower, as the film itself can trap further carriers. A bond is any contact within 0.45 Å of the covalent radii's sum that no third atom bridges at over 80°. Formation energies have the Fermi level at the method's own valence edge, and exchange atoms with double hcp La and α-Ga. They leave out what the glass itself gained, where undoing the defect shows a gain. If the La held all the change, its formal valence would be the charge plus 3. An atom's spin or share is that in its Voronoi cell.", "charges_tried": ["+1", "0", "−1"], "site": "2 of 6", "place_angstrom": [5.84, 1.56, 8.2], "bonds_of_the_Ga_that_was_there_in_r2scan": "O at 1.84, O at 1.86, O at 1.88, O at 1.98, O at 2.06 Å", "the_host_cells_atoms_by_number_of_bonds_in_r2scan": {"Ga": {"4": 19, "5": 19, "6": 4}, "O": {"2": 2, "3": 53, "4": 8}}, "structure_before_relaxing_made_from_the_r2scan_host": {"lattice_angstrom": [[10.772, 0.074, 0.26], [0.074, 10.744, 0.221], [0.26, 0.223, 10.659]], "positions_angstrom": {"Ga1": [8.66, 9.15, 8.93], "Ga2": [5.09, 0.14, 0.2], "Ga3": [2.61, 4.61, 4.23], "Ga4": [6.27, 3.37, 10.54], "Ga5": [1.39, 2.46, 10.1], "Ga6": [2.58, 6.67, 6.36], "Ga7": [7.23, 2.0, 4.93], "Ga8": [10.03, 5.46, 1.34], "Ga9": [8.7, 2.37, 1.81], "Ga10": [0.92, 3.1, 2.36], "Ga11": [4.63, 1.23, 5.63], "Ga12": [4.9, 5.85, 9.79], "Ga13": [5.24, 5.26, 2.27], "Ga14": [0.95, 8.96, 5.02], "Ga15": [7.4, 4.46, 7.57], "Ga16": [3.65, 9.39, 5.98], "Ga17": [5.76, 6.94, 7.0], "Ga18": [5.61, 9.08, 8.8], "Ga19": [10.11, 10.98, 7.26], "Ga20": [9.74, 5.95, 9.29], "Ga21": [10.93, 10.79, 10.36], "Ga22": [0.41, 8.39, 1.91], "Ga23": [4.31, 2.28, 2.69], "Ga24": [1.49, 1.57, 4.85], "Ga25": [3.27, 7.55, 3.47], "Ga26": [2.95, 7.79, 0.25], "Ga27": [2.09, 5.26, 9.38], "Ga28": [6.81, 7.63, 3.38], "Ga29": [5.12, 10.07, 3.13], "Ga30": [4.14, 4.08, 7.22], "Ga31": [7.16, 9.95, 5.97], "Ga32": [2.99, 10.2, 9.19], "Ga33": [10.86, 6.23, 4.3], "Ga34": [8.72, 1.88, 9.46], "Ga35": [8.7, 7.21, 5.88], "Ga36": [10.79, 3.38, 7.6], "Ga37": [7.86, 4.56, 4.27], "Ga38": [0.92, 8.17, 8.23], "Ga39": [8.25, 9.91, 1.34], "Ga40": [9.87, 0.3, 3.76], "Ga41": [7.17, 7.0, 0.48], "O42": [4.91, 7.31, 8.68], "O43": [9.12, 5.75, 4.71], "O44": [6.49, 4.9, 9.56], "O45": [9.9, 7.72, 8.8], "O46": [0.0, 9.32, 3.41], "O47": [5.4, 2.18, 4.23], "O48": [10.19, 9.26, 0.9], "O49": [7.25, 8.33, 9.73], "O50": [1.88, 8.6, 6.65], "O51": [7.67, 6.41, 7.15], "O52": [7.63, 8.35, 4.84], "O53": [10.49, 6.78, 2.52], "O54": [9.76, 1.83, 7.86], "O55": [1.87, 6.68, 4.57], "O56": [4.22, 7.48, 5.95], "O57": [7.63, 2.39, 0.34], "O58": [6.4, 0.94, 6.41], "O59": [3.78, 5.7, 3.22], "O60": [2.92, 0.62, 5.48], "O61": [0.81, 2.96, 5.79], "O62": [2.79, 2.83, 3.59], "O63": [4.08, 10.0, 7.77], "O64": [4.41, 2.29, 7.21], "O65": [3.24, 6.23, 10.67], "O66": [2.99, 4.82, 6.01], "O67": [8.68, 9.83, 7.24], "O68": [0.93, 4.59, 3.46], "O69": [6.25, 10.74, 9.34], "O70": [5.49, 6.38, 0.83], "O71": [2.75, 9.14, 4.31], "O72": [7.65, 3.6, 5.84], "O73": [6.44, 10.37, 1.71], "O74": [6.34, 8.75, 7.12], "O75": [7.81, 8.09, 1.88], "O76": [0.24, 10.02, 8.37], "O77": [5.3, 10.18, 4.97], "O78": [8.8, 10.69, 10.13], "O79": [8.27, 0.46, 4.75], "O80": [1.9, 0.68, 9.81], "O81": [10.39, 1.86, 10.51], "O82": [0.31, 10.75, 5.48], "O83": [5.05, 8.21, 3.03], "O84": [5.1, 2.04, 10.06], "O85": [1.62, 6.39, 7.92], "O86": [5.66, 5.04, 6.9], "O87": [9.98, 3.72, 1.88], "O88": [4.32, 9.54, 10.5], "O89": [10.46, 7.62, 5.7], "O90": [0.43, 1.56, 3.26], "O91": [6.69, 5.75, 3.37], "O92": [9.4, 4.57, 8.15], "O93": [3.77, 4.57, 8.93], "O94": [4.09, 0.6, 1.95], "O95": [7.28, 2.7, 8.48], "O96": [0.46, 5.71, 10.17], "O97": [2.0, 8.68, 9.66], "O98": [8.96, 0.56, 2.13], "O99": [8.76, 5.98, 10.94], "O100": [7.85, 2.97, 3.35], "O101": [5.19, 3.55, 1.62], "O102": [2.24, 8.05, 1.91], "O103": [1.3, 3.58, 8.66], "O104": [1.89, 3.05, 0.83], "La105": [5.84, 1.56, 8.2]}}, "gap_in_hse06_ev": 3.72, "gap_in_r2scan_ev": 2.51, "levels": [{"charges": "+1/0", "above_valence_edge_in_hse06_ev": 1.17, "below_conduction_edge_in_hse06_ev": 2.55, "above_valence_edge_in_r2scan_ev": 0.53, "notes_on_hse06": ["Here the spin changes on the atoms beside the La, and hardly on the La itself."]}, {"charges": "0/−1", "above_valence_edge_in_hse06_ev": null, "below_conduction_edge_in_hse06_ev": null, "notes_on_hse06": ["Here there is no value, as a carrier is spread over the cell at charge −1."]}], "vertical_levels": [{"from_charge": "+1", "to_charge": "0", "above_valence_edge_in_hse06_ev": 2.99, "below_conduction_edge_in_hse06_ev": 0.73}], "states_in_hse06": [{"charge": "+1", "unpaired_electrons": 1, "carriers": "on or beside the defect", "lowest_of_the_charges_tried_at_fermi_levels": "below 1.17 eV", "formation_energy_in_r2scan_ev": -3.62, "correction_included_in_hse06_ev": 0.46, "bonds_of_the_added_La": "O at 2.27, O at 2.39, O at 2.43, O at 2.46, O at 2.48, O at 2.52, O at 3.04, O at 3.10 Å", "atoms_with_most_spin": [{"atom": "O58", "spin": 0.65, "from_the_added_atom_angstrom": 2.5, "bonds": "Ga at 1.95, Ga at 2.04, La at 2.48 Å"}, {"atom": "O77", "spin": 0.34, "from_the_added_atom_angstrom": 3.8, "bonds": "Ga at 1.93, Ga at 1.96, Ga at 2.03 Å"}], "other_minima": [{"uncorrected_energy_over_this_in_hse06_ev": 0.51, "unpaired_electrons": 1, "carriers": "some trapped elsewhere in the film"}], "unpaired_electrons_tried_in_either_method": [1], "starts": {"HSE06": 3, "r²SCAN": 13}, "largest_force_ev_per_angstrom": 0.028, "relaxed_positions_of_atoms_that_moved_over_0.15_angstrom": {"Ga2": [5.02, 0.12, 0.33], "Ga3": [2.74, 4.82, 3.99], "Ga5": [1.42, 2.38, 10.33], "Ga6": [2.45, 6.89, 6.21], "Ga7": [7.24, 1.9, 4.79], "Ga8": [10.05, 5.52, 1.13], "Ga9": [8.79, 2.29, 1.55], "Ga10": [0.71, 3.15, 2.5], "Ga11": [4.22, 2.06, 4.66], "Ga16": [3.68, 9.68, 5.99], "Ga17": [5.56, 7.29, 7.04], "Ga18": [5.67, 9.17, 9.07], "Ga19": [10.14, 10.9, 7.4], "Ga20": [9.48, 5.96, 9.1], "Ga21": [10.81, 10.87, 10.45], "Ga23": [3.77, 2.41, 1.63], "Ga24": [1.27, 1.46, 5.1], "Ga25": [3.35, 7.9, 3.42], "Ga26": [3.09, 7.58, 0.22], "Ga27": [2.05, 5.2, 9.14], "Ga29": [5.37, 10.52, 3.29], "Ga30": [4.34, 4.62, 6.76], "Ga32": [2.82, 10.05, 9.29], "Ga34": [7.91, 1.43, 9.2], "Ga35": [8.73, 7.03, 5.98], "Ga36": [10.63, 3.13, 7.96], "O42": [4.8, 7.42, 8.77], "O45": [9.96, 7.77, 8.95], "O47": [5.7, 1.6, 3.72], "O49": [7.22, 8.4, 9.88], "O51": [8.2, 6.3, 7.55], "O52": [7.48, 8.14, 5.12], "O53": [10.62, 6.73, 2.4], "O54": [9.47, 1.62, 8.09], "O55": [1.8, 7.02, 4.38], "O56": [4.13, 7.72, 5.97], "O57": [7.54, 2.22, 0.17], "O59": [3.81, 6.0, 3.11], "O60": [3.0, 0.94, 5.48], "O61": [0.65, 2.75, 6.14], "O62": [3.26, 3.09, 3.45], "O63": [3.94, 10.19, 7.86], "O64": [4.73, 3.01, 6.1], "O65": [3.21, 6.0, 10.53], "O66": [2.93, 5.12, 5.77], "O69": [6.28, 10.99, 9.48], "O70": [5.36, 6.54, 0.77], "O71": [2.73, 9.41, 4.37], "O72": [7.55, 3.56, 5.73], "O74": [6.39, 8.85, 7.39], "O76": [0.44, 10.1, 8.48], "O77": [5.41, 10.12, 5.18], "O80": [1.96, 0.65, 9.96], "O81": [10.49, 1.86, 10.86], "O83": [5.13, 8.51, 3.16], "O84": [4.79, 2.15, 10.44], "O86": [5.92, 5.52, 6.73], "O90": [0.42, 1.6, 3.42], "O92": [9.28, 4.27, 8.37], "O93": [3.84, 4.56, 8.53], "O95": [6.81, 2.75, 8.38], "O96": [0.37, 5.62, 9.92], "O97": [2.04, 8.48, 9.73], "O100": [8.02, 2.92, 3.24], "O101": [5.13, 3.72, 1.42], "O102": [2.35, 8.13, 1.81], "O103": [1.39, 3.39, 8.81], "O104": [1.99, 2.86, 1.14], "La105": [4.7, 1.7, 7.96]}}, {"charge": "0", "unpaired_electrons": 0, "lowest_of_the_charges_tried_at_fermi_levels": "above 1.17 eV", "formation_energy_in_r2scan_ev": -3.09, "bonds_of_the_added_La": "O at 2.22, O at 2.32, O at 2.34, O at 2.43, O at 2.46, O at 2.60 Å", "other_minima": [{"uncorrected_energy_over_this_in_hse06_ev": 0.14, "unpaired_electrons": 0}], "unpaired_electrons_tried_in_either_method": [0], "starts": {"HSE06": 2, "r²SCAN": 10}, "largest_force_ev_per_angstrom": 0.013, "relaxed_positions_of_atoms_that_moved_over_0.15_angstrom": {"Ga2": [5.01, 0.06, 0.37], "Ga3": [2.72, 4.83, 3.98], "Ga4": [6.34, 3.35, 10.4], "Ga6": [2.44, 6.86, 6.2], "Ga8": [10.08, 5.43, 1.17], "Ga10": [0.78, 3.09, 2.45], "Ga11": [4.21, 2.09, 4.63], "Ga16": [3.7, 9.69, 5.92], "Ga17": [5.55, 7.3, 6.98], "Ga18": [5.69, 9.01, 9.17], "Ga20": [9.56, 5.96, 9.14], "Ga23": [3.78, 2.4, 1.56], "Ga24": [1.3, 1.48, 5.04], "Ga25": [3.34, 7.87, 3.39], "Ga26": [2.94, 7.57, 0.24], "Ga27": [2.12, 5.21, 9.13], "Ga28": [6.7, 7.69, 3.52], "Ga29": [5.39, 10.53, 3.34], "Ga30": [4.38, 4.59, 6.78], "Ga32": [2.9, 10.02, 9.28], "Ga35": [8.73, 7.09, 6.04], "Ga36": [10.82, 3.23, 7.75], "Ga41": [7.23, 7.01, 0.66], "O45": [9.96, 7.78, 9.03], "O47": [5.75, 1.6, 3.81], "O49": [7.31, 8.34, 9.9], "O51": [8.3, 6.25, 7.61], "O52": [7.42, 8.09, 5.16], "O55": [1.8, 6.92, 4.38], "O56": [4.1, 7.71, 5.94], "O58": [6.69, 0.92, 6.51], "O59": [3.8, 5.98, 3.06], "O60": [3.01, 0.91, 5.34], "O62": [3.25, 3.09, 3.38], "O63": [3.87, 10.23, 7.78], "O64": [4.76, 2.98, 6.1], "O65": [3.24, 6.0, 10.56], "O66": [2.99, 5.1, 5.76], "O67": [8.76, 9.62, 7.25], "O69": [6.1, 10.75, 9.6], "O71": [2.69, 9.35, 4.34], "O73": [6.51, 10.51, 1.78], "O74": [6.36, 8.85, 7.42], "O75": [7.8, 8.14, 2.04], "O77": [5.4, 10.01, 5.12], "O79": [8.31, 0.31, 4.7], "O80": [1.93, 0.56, 9.99], "O83": [5.09, 8.46, 3.03], "O84": [4.84, 2.12, 10.44], "O85": [1.57, 6.36, 7.77], "O86": [5.94, 5.55, 6.71], "O88": [4.27, 9.36, 10.55], "O92": [9.43, 4.22, 8.46], "O93": [3.89, 4.63, 8.54], "O95": [7.11, 2.69, 8.63], "O96": [0.45, 5.58, 9.99], "O97": [1.97, 8.49, 9.69], "O100": [8.0, 2.98, 3.5], "O101": [5.15, 3.71, 1.39], "O103": [1.5, 3.41, 8.7], "O104": [1.97, 2.78, 1.03], "La105": [5.1, 1.55, 7.92]}}, {"charge": "−1", "unpaired_electrons": 1, "carriers": "some spread over the cell", "bonds_of_the_added_La": "O at 2.22, O at 2.31, O at 2.34, O at 2.43, O at 2.46, O at 2.59 Å", "atoms_with_most_spin": [{"atom": "Ga28", "spin": 0.02, "from_the_added_atom_angstrom": 6.7, "bonds": "O at 1.84, O at 1.85, O at 1.90, O at 1.94 Å"}], "other_minima": [{"uncorrected_energy_over_this_in_hse06_ev": 0.13, "unpaired_electrons": 1}], "unpaired_electrons_tried_in_either_method": [1], "starts": {"HSE06": 3, "r²SCAN": 11}, "largest_force_ev_per_angstrom": 0.013, "relaxed_positions_of_atoms_that_moved_over_0.15_angstrom": {"Ga2": [5.01, 0.06, 0.37], "Ga3": [2.72, 4.82, 3.98], "Ga4": [6.34, 3.34, 10.39], "Ga6": [2.45, 6.86, 6.2], "Ga7": [7.26, 1.88, 5.01], "Ga8": [10.08, 5.43, 1.17], "Ga10": [0.78, 3.09, 2.44], "Ga11": [4.22, 2.09, 4.62], "Ga16": [3.7, 9.69, 5.92], "Ga17": [5.55, 7.3, 6.97], "Ga18": [5.68, 9.01, 9.16], "Ga20": [9.56, 5.96, 9.14], "Ga23": [3.78, 2.39, 1.55], "Ga24": [1.31, 1.48, 5.04], "Ga25": [3.34, 7.87, 3.38], "Ga26": [2.95, 7.56, 0.24], "Ga27": [2.11, 5.2, 9.13], "Ga28": [6.7, 7.69, 3.51], "Ga29": [5.4, 10.53, 3.34], "Ga30": [4.39, 4.59, 6.77], "Ga32": [2.89, 10.02, 9.29], "Ga35": [8.73, 7.09, 6.04], "Ga36": [10.81, 3.23, 7.74], "Ga41": [7.22, 7.01, 0.66], "O45": [9.97, 7.79, 9.03], "O47": [5.76, 1.59, 3.81], "O49": [7.3, 8.33, 9.9], "O51": [8.3, 6.26, 7.61], "O52": [7.42, 8.09, 5.16], "O55": [1.8, 6.93, 4.38], "O56": [4.1, 7.71, 5.93], "O58": [6.69, 0.92, 6.51], "O59": [3.8, 5.98, 3.06], "O60": [3.02, 0.91, 5.36], "O62": [3.25, 3.08, 3.39], "O63": [3.87, 10.22, 7.79], "O64": [4.77, 2.98, 6.1], "O65": [3.23, 5.99, 10.55], "O66": [2.99, 5.1, 5.76], "O67": [8.76, 9.62, 7.25], "O69": [6.11, 10.75, 9.59], "O71": [2.69, 9.35, 4.33], "O73": [6.51, 10.52, 1.78], "O74": [6.37, 8.85, 7.42], "O75": [7.8, 8.14, 2.04], "O76": [0.39, 10.07, 8.4], "O77": [5.4, 10.01, 5.12], "O79": [8.31, 0.3, 4.7], "O80": [1.94, 0.56, 10.0], "O83": [5.09, 8.47, 3.03], "O84": [4.84, 2.12, 10.43], "O85": [1.57, 6.36, 7.77], "O86": [5.95, 5.55, 6.69], "O88": [4.27, 9.35, 10.55], "O92": [9.42, 4.22, 8.46], "O93": [3.89, 4.62, 8.54], "O95": [7.11, 2.69, 8.63], "O96": [0.45, 5.58, 9.98], "O97": [1.98, 8.48, 9.69], "O100": [8.01, 2.98, 3.51], "O101": [5.15, 3.7, 1.39], "O103": [1.5, 3.4, 8.68], "O104": [1.97, 2.79, 1.02], "La105": [5.09, 1.54, 7.91]}}]}